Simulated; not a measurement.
{"formula": "HfTi2Pd", "space_group": "P4mm", "property": "relaxed structure and formation energy", "method": {"name": "r²SCAN", "program": "dft", "known_error": "On alloys and other crystals with few anions or none in our tests, it missed measured formation enthalpies by 0.05 eV per atom and volumes by 1.5% on average. Its competing phases and elements may have used any of our builds. Put on one zero, their energies agreed within 0.13 meV per atom in nine of ten, but about one magnetic run in fifty ended in another state."}, "notes": ["A learned potential took the relaxation's first steps, and DFT finished it. No distortion of lower symmetry was looked for, except any that an order of spins or orbitals brings, so the crystal may be unstable against one.", "The values with spin–orbit coupling rest on a further run, with no atom moved. All the others leave it out.", "The hull is built from a list of measured and predicted phases of these elements, in the same method. Most of those were relaxed by a learned potential and then loosely by DFT, which in a few left the potential's cell as it was.", "In our tests the cohesive energies of 22 transition metals missed by 0.4 eV per atom on average, and a compound carries its elements' errors in proportion.", "The states at the Fermi level are averaged over about 0.1 eV.", "A label such as Ti1 counts that element's sites, in the structure's order.", "The formation energy is relative to hcp Hf, ω-Ti (lower in r²SCAN than its usual form) and fcc Pd (ferromagnetic in r²SCAN, unlike the real metal; the moments lower that metal by about 10 meV per Pd atom).", "Our list of phases has no other structure of this formula, so none was compared."], "structure": {"cell": {"a": 3.184, "c": 6.872}, "sites": [["Hf", "1a", 0, 0, 0], ["Ti", "1a", 0, 0, 0.4853], ["Ti", "1b", 0.5, 0.5, 0.7303], ["Pd", "1b", 0.5, 0.5, 0.2563]], "relaxed_in": "r²SCAN", "before_relaxation": {"source": "a calculated one from the Alexandria database", "space_group": "P4mm", "cell": {"a": 3.197, "c": 6.883}, "sites": [["Hf", "1a", 0, 0, 0], ["Ti", "1a", 0, 0, 0.4891], ["Ti", "1b", 0.5, 0.5, 0.7314], ["Pd", "1b", 0.5, 0.5, 0.2579]]}}, "values": {"formation_energy_eV_per_atom": -0.309, "energy_above_hull_meV_per_atom": 55, "cohesive_energy_eV_per_atom": 5.27, "band_gap_eV": 0.0, "states_at_fermi_level_per_eV_per_atom": 0.91, "unenhanced_sommerfeld_coefficient_mJ_per_K2_per_mol_of_atoms": 2.15, "density_g_per_cm3": 9.08, "volume_Å3_per_atom": 17.41, "magnetic_order": "none", "formation_energy_with_spin_orbit_eV_per_atom": -0.311, "band_gap_with_spin_orbit_eV": 0.0, "states_at_fermi_level_with_spin_orbit_per_eV_per_atom": 0.93, "dimensions_of_bonding": 3, "is_polar": true, "nearest_neighbours_Å": {"Ti–Pd": 2.75, "Ti–Ti": 2.81, "Hf–Pd": 2.86}, "neighbours": {"Hf": "4 Pd at 2.86 Å, 6 Ti (4 at 2.92, 1 at 3.33 and 1 at 3.54 Å) and 4 Hf at 3.18 Å", "Ti1": "4 Pd at 2.75 Å, 8 Ti (4 at 2.81 and 4 at 3.18 Å) and 2 Hf at 3.33 and 3.54 Å", "Ti2": "8 Ti (4 at 2.81 and 4 at 3.18 Å), 4 Hf at 2.92 Å and 1 Pd at 3.26 Å", "Pd": "5 Ti (4 at 2.75 and 1 at 3.26 Å), 4 Hf at 2.86 Å and 4 Pd at 3.18 Å"}, "lowest_mixture_of_other_formulas": [{"formula": "Ti3Pd", "space_group": "Pm-3n", "share_of_atoms": 0.5, "formation_energy_eV_per_atom": -0.342, "structure_is_from": "the Materials Project"}, {"formula": "Hf2Pd", "space_group": "I4/mmm", "share_of_atoms": 0.375, "formation_energy_eV_per_atom": -0.514, "structure_is_from": "the Materials Project"}, {"formula": "Ti", "share_of_atoms": 0.125}], "energy_above_that_mixture_meV_per_atom": 55}, "notes_on_the_results": {"notes": ["No lower state came from starting with parallel or opposed spins."]}, "run_times": {"relaxation_and_ground_state": ["The learned potential PET-MAD, first guess at the structure, which DFT may not use (4 atoms): 14 s on 4 vCPUs (AMD EPYC).", "r²SCAN single point, 18 runs: from 7 s (4 atoms, 512 k-points, light settings) to 58 s (8 atoms, 256 k-points, spin-polarised, light settings) on 4 vCPUs, summing to 5.2 min.", "r²SCAN relaxation (4 atoms, 512 k-points, 6 steps): 29 s on 4 vCPUs (Intel Xeon).", "r²SCAN relaxation (4 atoms, 3,072 k-points, 6 steps): 19 s on 16 vCPUs (AMD EPYC).", "r²SCAN single point with band energies (4 atoms, 576 k-points, bands at 288 k-points): 16 s on 4 vCPUs (AMD EPYC).", "r²SCAN single point with density of states (4 atoms, 2,000 k-points): 34 s on 4 vCPUs (Intel Xeon).", "r²SCAN+SOC single point with density of states (4 atoms, 2,000 k-points): 21 s on 16 vCPUs (AMD EPYC).", "Together these used 38 vCPU-minutes."]}}